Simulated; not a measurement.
{"formula": "Ba3Ca2Au2", "space_group": "C2/m", "property": "Bader charges", "method": {"name": "r²SCAN, with Bader's analysis of the density", "program": "our DFT code", "known_error": "In our tests on over 100 crystals, our DFT code's and VASP's mean charges of an element differed by 0.01 e in the median, and by about 0.3 e at most, in perchlorates, where our DFT code's match a calculation with all the electrons."}, "notes": ["Sites are numbered by element in the order of the structure's list, and are given only where an element's atoms differ by 0.05 e or more.", "A Bader charge is not an oxidation state: in a salt it's usually smaller, and in an alloy it also counts how the atoms share the space.", "Our own script averages the atoms' charges, and gives any maximum of the density on a bond between two like atoms of a non-metal or metalloid to those atoms.", "Electrons between the atoms, as in an electride, count as an atom's unless the density has a maximum there.", "The values leave out spin–orbit coupling."], "structure": {"cell": {"a": 14.359, "b": 4.235, "c": 10.3, "beta": 115.94}, "sites": [["Ba", "2a", 0, 0, 0], ["Ba", "4i", 0.1137, 0, 0.4291], ["Ca", "4i", 0.3139, 0, 0.1801], ["Au", "4i", 0.3135, 0, 0.7651]], "relaxed_in": "r²SCAN", "starting_structure": "a calculated one from the Alexandria database"}, "values": {"mean_charges_e": {"Ba": 0.93, "Ca": 0.74, "Au": -2.13}, "charges_of_unlike_sites_e": {"Ba1": 0.99, "Ba2": 0.9}, "mean_basin_volumes_Å3": {"Ba": 37.0, "Ca": 32.7, "Au": 52.7}}, "ground_state": {"method": "r²SCAN", "program": "our DFT code", "energy_above_hull_meV_per_atom": 40, "magnetic_order": "none"}, "run_times": {"this_property": ["Our DFT code, r²SCAN single point with Bader charges (7 atoms, 400 k-points): 12 s on 16 vCPUs (AMD EPYC)."]}}